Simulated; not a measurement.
{"material": "amorphous La₁O₁.₂₉N₀.₁₄ on InP", "family": "amorphous insulators on silicon, germanium and other cubic channels", "design": {"channel": "InP", "host": "La", "guest": null, "share": 0.3, "nitrogen": 0.1}, "what": "one periodic stack of partly crystallised La₁O₁.₂₉N₀.₁₄ and InP(001), with two interfaces", "formula": "In48La52N8O78P40", "method": "A stack is periodic, with two abrupt interfaces on InP(001), and has no native oxide, interlayer, hydrogen or fixed charge. Both of the channel's faces end in In. The insulator has just enough extra anions to take the electrons of the faces' cut bonds. The insulator was melted and quenched between the faces by the learned potential PET-MAD, with every mass set to 25 u, under restraints that keep the channel whole, its back bonds free of anions, the anions apart and the film unpolarised. Then r²SCAN relaxed it for up to about eight steps at one k-point, with the channel's inner planes held, and lined up the two sides by the potentials at their atoms. The insulator's edges are medians over 6 cells of the glass alone, which PET-MAD quenched and r²SCAN relaxed. They are from PBE0 with 1/ε∞ of exact exchange, in one snapshot of PET-MAD's zero-point and 300 K vibrations. The channel's edges are HSE06's at r²SCAN's lattice, with the valence edge raised as spin–orbit coupling raises r²SCAN's. The code is our DFT code, but for the channel's lattice and spin–orbit shift and the glass's ε∞, which are VASP's.", "check_against_measurements": {"summary": "This method failed its check, against internal photoemission from one group on 12 channels and photoemission from seven groups on silicon. Between channels, a change in the insulator's conduction edge over the channel's valence edge was 0.68 eV off (root mean square), where 0.5 was allowed and predicting no change gives 0.70. A change of insulator was 0.69 eV off for electrons, against 0.64, and 0.87 for holes, against 0.92. Without silica, both were about twice as far off as predicting no change. Against internal photoemission, the conduction edges of insulators other than silica lay 0.5 eV too low on silicon, on average, and 0.5 eV too high on germanium. Barriers for holes were 0.7 eV too high on average, and Al₂O₃'s and HfO₂'s on silicon 0.9 to 2.3 eV too high. Nine of the alloy channels weren't compared, SiGe among them. The channel's gap, which the barrier for electrons subtracts, is unchecked, as are the density, the permittivity and the bonds.", "properties": {}}, "caveats": ["The potential feels no long-range field, and it sets where the ions near the interface end up, and so the interface's dipole. Melting eight pairs again in r²SCAN moved their mean barriers by up to 0.7 eV, and the standard errors leave that out.", "A stack has a gap if r²SCAN gives it over 0.3 eV at its one k-point. The others are averaged in, and the mean is unsound if they are the majority.", "By our own rule, a cell is partly crystallised if its cations' strongest Bragg peak is over half a perfect crystal's. Glassy ones have 0.15 to 0.4 of it, and some lie between.", "The hybrid's gaps of these glasses can miss those of real films by about 2 eV either way. Silica's is 9.9 eV against a measured 8.9 (Afanas'ev and Stesmans, 2000)."], "this_stack": {"electron_barrier_ev": 1.757, "hole_barrier_ev": 0.833, "r2scan_gap_at_one_k_point_ev": 0.107}, "mean_of_all_stacks": {"electron_barrier_ev": 2.099, "hole_barrier_ev": 0.49, "percent_with_a_gap": 80.0}, "partly_crystallised": true, "strongest_bragg_peak_of_the_cations": 0.504, "mean_atom_of_the_channel_faces": {"bonds_to_insulator_anions": 2.0, "bonds_to_insulator_cations": 0.0, "bonds_along_the_face": 0.0, "share_with_under_four_bonds": 0.125}, "largest_force_left_ev_angstrom": 0.554, "quench_ps": 14.1, "structure_from_learned_potential": {"lattice_angstrom": [[11.81, 0.0, 0.0], [0.0, 11.81, 0.0], [0.0, 0.0, 34.585]], "sites_fractional": [["In", 0.0204, 0.0195, 0.42], ["In", 0.2511, 0.2571, 0.4172], ["In", 0.0052, 0.5081, 0.4298], ["In", 0.2262, 0.7548, 0.4369], ["In", 0.5324, 0.0382, 0.4393], ["In", 0.782, 0.2804, 0.4282], ["In", 0.5017, 0.4753, 0.4246], ["In", 0.7905, 0.7901, 0.4235], ["P", 0.1226, 0.3891, 0.3819], ["P", 0.3869, 0.1181, 0.3864], ["P", 0.1365, 0.8763, 0.383], ["P", 0.3748, 0.6274, 0.3898], ["P", 0.6346, 0.3703, 0.3815], ["P", 0.876, 0.1332, 0.383], ["P", 0.6269, 0.888, 0.3888], ["P", 0.8815, 0.6308, 0.3844], ["In", 0.0025, 0.2546, 0.3407], ["In", 0.2578, 0.0034, 0.3409], ["In", 0.0059, 0.7543, 0.3407], ["In", 0.2584, 0.5101, 0.3416], ["In", 0.5016, 0.2488, 0.341], ["In", 0.7506, 0.0029, 0.3416], ["In", 0.502, 0.7516, 0.3448], ["In", 0.7534, 0.5057, 0.3411], ["P", 0.125, 0.125, 0.2988], ["P", 0.375, 0.375, 0.2988], ["P", 0.125, 0.625, 0.2988], ["P", 0.375, 0.875, 0.2988], ["P", 0.625, 0.125, 0.2988], ["P", 0.875, 0.375, 0.2988], ["P", 0.625, 0.625, 0.2988], ["P", 0.875, 0.875, 0.2988], ["In", 0.0, 0.0, 0.2561], ["In", 0.25, 0.25, 0.2561], ["In", 0.0, 0.5, 0.2561], ["In", 0.25, 0.75, 0.2561], ["In", 0.5, 0.0, 0.2561], ["In", 0.75, 0.25, 0.2561], ["In", 0.5, 0.5, 0.2561], ["In", 0.75, 0.75, 0.2561], ["P", 0.125, 0.375, 0.2134], ["P", 0.375, 0.125, 0.2134], ["P", 0.125, 0.875, 0.2134], ["P", 0.375, 0.625, 0.2134], ["P", 0.625, 0.375, 0.2134], ["P", 0.875, 0.125, 0.2134], ["P", 0.625, 0.875, 0.2134], ["P", 0.875, 0.625, 0.2134], ["In", 0.0, 0.25, 0.1707], ["In", 0.25, 0.0, 0.1707], ["In", 0.0, 0.75, 0.1707], ["In", 0.25, 0.5, 0.1707], ["In", 0.5, 0.25, 0.1707], ["In", 0.75, 0.0, 0.1707], ["In", 0.5, 0.75, 0.1707], ["In", 0.75, 0.5, 0.1707], ["P", 0.125, 0.125, 0.1281], ["P", 0.375, 0.375, 0.1281], ["P", 0.125, 0.625, 0.1281], ["P", 0.375, 0.875, 0.1281], ["P", 0.625, 0.125, 0.1281], ["P", 0.875, 0.375, 0.1281], ["P", 0.625, 0.625, 0.1281], ["P", 0.875, 0.875, 0.1281], ["In", 0.0, 0.9981, 0.0854], ["In", 0.2495, 0.2494, 0.0857], ["In", 0.004, 0.4958, 0.0848], ["In", 0.2458, 0.7525, 0.0868], ["In", 0.4998, 0.9997, 0.0863], ["In", 0.7513, 0.2504, 0.0859], ["In", 0.5046, 0.4978, 0.0866], ["In", 0.7582, 0.7409, 0.0848], ["P", 0.1263, 0.3679, 0.0387], ["P", 0.3723, 0.1233, 0.0428], ["P", 0.1243, 0.8723, 0.0397], ["P", 0.3702, 0.6178, 0.0463], ["P", 0.6266, 0.3753, 0.0398], ["P", 0.8792, 0.1277, 0.042], ["P", 0.6267, 0.8677, 0.0422], ["P", 0.888, 0.6154, 0.0355], ["In", 0.0217, 0.2239, 0.995], ["In", 0.2466, 0.0057, 0.9981], ["In", 0.054, 0.7148, 0.9954], ["In", 0.2653, 0.4881, 0.9996], ["In", 0.502, 0.2397, 0.0004], ["In", 0.7226, 0.0277, 0.0062], ["In", 0.4664, 0.7678, 0.0078], ["In", 0.7833, 0.4561, 0.9974], ["O", 0.1743, 0.8753, 0.4817], ["La", 0.9912, 0.2823, 0.5209], ["O", 0.6298, 0.3393, 0.9006], ["O", 0.9076, 0.9095, 0.4525], ["La", 0.7809, 0.9453, 0.8575], ["O", 0.1812, 0.1472, 0.8652], ["O", 0.9503, 0.2409, 0.7012], ["O", 0.3887, 0.3711, 0.968], ["La", 0.8059, 0.0977, 0.5898], ["O", 0.3992, 0.282, 0.6882], ["O", 0.0446, 0.7355, 0.6471], ["La", 0.5187, 0.9967, 0.5534], ["O", 0.1555, 0.8862, 0.8107], ["O", 0.9494, 0.7603, 0.947], ["O", 0.9481, 0.5609, 0.8838], ["La", 0.5201, 0.1984, 0.8559], ["La", 0.4855, 0.9436, 0.7687], ["La", 0.7641, 0.7607, 0.5851], ["N", 0.5632, 0.5065, 0.4802], ["O", 0.5348, 0.0656, 0.6187], ["N", 0.1116, 0.6262, 0.4611], ["O", 0.9102, 0.4886, 0.649], ["O", 0.2221, 0.2043, 0.6266], ["O", 0.7885, 0.6579, 0.7319], ["La", 0.0057, 0.24, 0.866], ["La", 0.7892, 0.3446, 0.6837], ["O", 0.0327, 0.2072, 0.7987], ["La", 0.0809, 0.6114, 0.5894], ["O", 0.5083, 0.6862, 0.956], ["La", 0.998, 0.7656, 0.4976], ["O", 0.178, 0.6246, 0.8262], ["La", 0.3317, 0.5102, 0.8283], ["O", 0.2772, 0.6954, 0.6047], ["O", 0.8407, 0.3507, 0.8355], ["La", 0.1686, 0.0495, 0.5914], ["O", 0.2687, 0.3896, 0.7739], ["O", 0.7962, 0.9411, 0.6385], ["La", 0.7992, 0.4581, 0.5914], ["O", 0.4832, 0.0733, 0.7196], ["O", 0.1922, 0.96, 0.6531], ["O", 0.6478, 0.2068, 0.6808], ["O", 0.4169, 0.8475, 0.8843], ["O", 0.7368, 0.922, 0.5524], ["O", 0.24, 0.5288, 0.5438], ["O", 0.8324, 0.2743, 0.6192], ["O", 0.6421, 0.7062, 0.6334], ["O", 0.3608, 0.7091, 0.4821], ["O", 0.6456, 0.0725, 0.8857], ["O", 0.5862, 0.9246, 0.4846], ["La", 0.258, 0.2149, 0.805], ["La", 0.6309, 0.011, 0.6722], ["N", 0.6082, 0.1236, 0.971], ["O", 0.3591, 0.3207, 0.8549], ["La", 0.8009, 0.2055, 0.7924], ["O", 0.4869, 0.7852, 0.5559], ["O", 0.4003, 0.0944, 0.9028], ["La", 0.2622, 0.348, 0.5746], ["N", 0.1348, 0.1115, 0.9626], ["La", 0.0007, 0.9669, 0.9355], ["La", 0.4894, 0.6026, 0.6039], ["La", 0.551, 0.7274, 0.8485], ["O", 0.3138, 0.9749, 0.551], ["O", 0.6766, 0.574, 0.8312], ["La", 0.2877, 0.526, 0.4819], ["La", 0.2648, 0.7723, 0.6655], ["La", 0.3118, 0.7278, 0.9261], ["La", 0.0405, 0.7252, 0.8583], ["O", 0.1267, 0.1465, 0.4464], ["O", 0.1529, 0.8491, 0.9011], ["O", 0.8203, 0.3751, 0.5309], ["O", 0.679, 0.8114, 0.8979], ["La", 0.2989, 0.0972, 0.6903], ["La", 0.9818, 0.9224, 0.6619], ["La", 0.2422, 0.7429, 0.771], ["La", 0.0789, 0.329, 0.7429], ["O", 0.3291, 0.8762, 0.7293], ["O", 0.6309, 0.869, 0.7226], ["La", 0.0322, 0.2872, 0.639], ["O", 0.9081, 0.1177, 0.5312], ["O", 0.4288, 0.6452, 0.669], ["La", 0.7661, 0.0238, 0.4939], ["La", 0.5392, 0.2575, 0.7361], ["O", 0.7773, 0.7199, 0.4788], ["La", 0.0491, 0.0106, 0.7736], ["O", 0.6238, 0.4365, 0.6223], ["O", 0.6076, 0.1752, 0.7955], ["O", 0.1704, 0.1906, 0.5379], ["O", 0.4377, 0.1091, 0.4876], ["O", 0.6637, 0.6131, 0.5525], ["La", 0.7982, 0.838, 0.7647], ["La", 0.2716, 0.9678, 0.8618], ["La", 0.9989, 0.5975, 0.6958], ["O", 0.7988, 0.956, 0.9562], ["La", 0.5106, 0.2805, 0.6265], ["O", 0.9485, 0.4711, 0.7453], ["O", 0.7306, 0.3394, 0.7505], ["O", 0.8918, 0.7959, 0.825], ["La", 0.5434, 0.2732, 0.5039], ["O", 0.4109, 0.6908, 0.7995], ["O", 0.3866, 0.0697, 0.8139], ["N", 0.905, 0.0865, 0.8913], ["O", 0.6608, 0.1594, 0.4543], ["O", 0.6379, 0.8692, 0.8101], ["O", 0.8537, 0.0182, 0.7921], ["La", 0.3188, 0.4706, 0.6882], ["La", 0.5219, 0.4928, 0.9356], ["La", 0.7563, 0.5277, 0.4964], ["O", 0.3731, 0.4389, 0.6237], ["O", 0.441, 0.2809, 0.5597], ["O", 0.3648, 0.8826, 0.9727], ["O", 0.969, 0.8908, 0.7279], ["N", 0.1724, 0.6076, 0.9639], ["N", 0.5248, 0.4921, 0.7237], ["La", 0.2684, 0.2379, 0.921], ["O", 0.1949, 0.6444, 0.7124], ["La", 0.5262, 0.9661, 0.9285], ["O", 0.0891, 0.7799, 0.5546], ["La", 0.5595, 0.7268, 0.4979], ["La", 0.7521, 0.1879, 0.9281], ["La", 0.7859, 0.512, 0.777], ["La", 0.6081, 0.6879, 0.6961], ["La", 0.7551, 0.7548, 0.9548], ["O", 0.7275, 0.5448, 0.9464], ["O", 0.6519, 0.1402, 0.5393], ["O", 0.9048, 0.6285, 0.5588], ["La", 0.2848, 0.7803, 0.543], ["La", 0.0198, 0.4928, 0.9388], ["O", 0.3632, 0.357, 0.4514], ["O", 0.1882, 0.1363, 0.7414], ["O", 0.1298, 0.4206, 0.6829], ["O", 0.0495, 0.3834, 0.5782], ["La", 0.7672, 0.48, 0.8785], ["O", 0.113, 0.3515, 0.9105], ["O", 0.8905, 0.3388, 0.9646], ["N", 0.6063, 0.4596, 0.7076], ["O", 0.4194, 0.5821, 0.8876], ["La", 0.2495, 0.0625, 0.4922], ["O", 0.993, 0.0823, 0.6176]]}, "structure_after_r2scan": {"lattice_angstrom": [[11.81, 0.0, 0.0], [0.0, 11.81, 0.0], [0.0, 0.0, 34.585]], "sites_fractional": [["In", 0.0157, 0.0227, 0.4191], ["In", 0.2453, 0.2623, 0.416], ["In", 0.0042, 0.5076, 0.4392], ["In", 0.225, 0.7683, 0.4371], ["In", 0.5182, 0.0357, 0.4384], ["In", 0.7736, 0.2785, 0.4327], ["In", 0.4958, 0.4789, 0.4225], ["In", 0.7877, 0.7922, 0.4229], ["P", 0.1169, 0.3958, 0.3824], ["P", 0.3813, 0.1217, 0.3856], ["P", 0.1324, 0.8796, 0.3821], ["P", 0.3697, 0.632, 0.3886], ["P", 0.6327, 0.3703, 0.3814], ["P", 0.8712, 0.1371, 0.3829], ["P", 0.623, 0.8889, 0.3882], ["P", 0.8822, 0.6289, 0.3866], ["In", 0.0029, 0.2558, 0.3418], ["In", 0.2566, 0.0038, 0.3408], ["In", 0.0024, 0.7501, 0.342], ["In", 0.2562, 0.5084, 0.3422], ["In", 0.5022, 0.2498, 0.3414], ["In", 0.751, 0.0032, 0.3423], ["In", 0.5022, 0.7506, 0.3451], ["In", 0.7535, 0.5071, 0.3426], ["P", 0.125, 0.125, 0.2988], ["P", 0.375, 0.375, 0.2988], ["P", 0.125, 0.625, 0.2988], ["P", 0.375, 0.875, 0.2988], ["P", 0.625, 0.125, 0.2988], ["P", 0.875, 0.375, 0.2988], ["P", 0.625, 0.625, 0.2988], ["P", 0.875, 0.875, 0.2988], ["In", 0.0, 0.0, 0.2561], ["In", 0.25, 0.25, 0.2561], ["In", 0.0, 0.5, 0.2561], ["In", 0.25, 0.75, 0.2561], ["In", 0.5, 0.0, 0.2561], ["In", 0.75, 0.25, 0.2561], ["In", 0.5, 0.5, 0.2561], ["In", 0.75, 0.75, 0.2561], ["P", 0.125, 0.375, 0.2134], ["P", 0.375, 0.125, 0.2134], ["P", 0.125, 0.875, 0.2134], ["P", 0.375, 0.625, 0.2134], ["P", 0.625, 0.375, 0.2134], ["P", 0.875, 0.125, 0.2134], ["P", 0.625, 0.875, 0.2134], ["P", 0.875, 0.625, 0.2134], ["In", 0.0, 0.25, 0.1707], ["In", 0.25, 0.0, 0.1707], ["In", 0.0, 0.75, 0.1707], ["In", 0.25, 0.5, 0.1707], ["In", 0.5, 0.25, 0.1707], ["In", 0.75, 0.0, 0.1707], ["In", 0.5, 0.75, 0.1707], ["In", 0.75, 0.5, 0.1707], ["P", 0.125, 0.125, 0.1281], ["P", 0.375, 0.375, 0.1281], ["P", 0.125, 0.625, 0.1281], ["P", 0.375, 0.875, 0.1281], ["P", 0.625, 0.125, 0.1281], ["P", 0.875, 0.375, 0.1281], ["P", 0.625, 0.625, 0.1281], ["P", 0.875, 0.875, 0.1281], ["In", 0.0006, 0.9964, 0.0847], ["In", 0.2506, 0.248, 0.0858], ["In", 0.0046, 0.4943, 0.0847], ["In", 0.2471, 0.7505, 0.0862], ["In", 0.4993, 0.9994, 0.0867], ["In", 0.7525, 0.2496, 0.0855], ["In", 0.5058, 0.4972, 0.0862], ["In", 0.759, 0.7396, 0.0849], ["P", 0.1258, 0.3639, 0.0398], ["P", 0.3714, 0.1198, 0.0431], ["P", 0.1231, 0.8675, 0.0393], ["P", 0.3706, 0.6155, 0.0457], ["P", 0.626, 0.3719, 0.0396], ["P", 0.8794, 0.1264, 0.042], ["P", 0.6231, 0.8665, 0.0448], ["P", 0.8859, 0.6127, 0.0364], ["In", 0.0234, 0.2217, 0.9951], ["In", 0.2449, 0.003, 0.9984], ["In", 0.0502, 0.7078, 0.9956], ["In", 0.2623, 0.4836, 0.0004], ["In", 0.5013, 0.2349, 0.0006], ["In", 0.7214, 0.0219, 0.008], ["In", 0.4685, 0.7663, 0.0079], ["In", 0.7852, 0.4515, 0.9982], ["O", 0.1671, 0.8889, 0.4814], ["La", 0.9788, 0.2937, 0.52], ["O", 0.6232, 0.3353, 0.9041], ["O", 0.9013, 0.9146, 0.4515], ["La", 0.7739, 0.9456, 0.8539], ["O", 0.1767, 0.1393, 0.8658], ["O", 0.9332, 0.2553, 0.7051], ["O", 0.3862, 0.3667, 0.9703], ["La", 0.7951, 0.1094, 0.588], ["O", 0.3921, 0.2927, 0.6872], ["O", 0.0456, 0.741, 0.6489], ["La", 0.5091, 0.0069, 0.5511], ["O", 0.1486, 0.8832, 0.8107], ["O", 0.9491, 0.7458, 0.9464], ["O", 0.9386, 0.5576, 0.8823], ["La", 0.5185, 0.1899, 0.8532], ["La", 0.4806, 0.9513, 0.7657], ["La", 0.7447, 0.7721, 0.5829], ["N", 0.5517, 0.5134, 0.4782], ["O", 0.5279, 0.0765, 0.6169], ["N", 0.1154, 0.6437, 0.4615], ["O", 0.903, 0.4965, 0.6504], ["O", 0.2118, 0.2159, 0.6262], ["O", 0.7863, 0.6665, 0.7301], ["La", 0.9985, 0.2265, 0.8661], ["La", 0.7675, 0.3586, 0.6817], ["O", 0.0292, 0.2054, 0.7991], ["La", 0.0737, 0.624, 0.5897], ["O", 0.5279, 0.689, 0.9582], ["La", 0.9932, 0.773, 0.4964], ["O", 0.1746, 0.6252, 0.8339], ["La", 0.3243, 0.5045, 0.8321], ["O", 0.2749, 0.7099, 0.6052], ["O", 0.8337, 0.3275, 0.8395], ["La", 0.1572, 0.0622, 0.5906], ["O", 0.2595, 0.3886, 0.7797], ["O", 0.7868, 0.9467, 0.6358], ["La", 0.7893, 0.4757, 0.5911], ["O", 0.4683, 0.0793, 0.717], ["O", 0.1849, 0.97, 0.6534], ["O", 0.6421, 0.2076, 0.6816], ["O", 0.4122, 0.8414, 0.8856], ["O", 0.7249, 0.9354, 0.5507], ["O", 0.2446, 0.5447, 0.5433], ["O", 0.8232, 0.2848, 0.6184], ["O", 0.6266, 0.7154, 0.6325], ["O", 0.358, 0.7224, 0.4808], ["O", 0.6412, 0.0697, 0.8866], ["O", 0.5762, 0.9278, 0.4836], ["La", 0.2502, 0.2111, 0.8044], ["La", 0.6215, 0.0156, 0.6696], ["N", 0.6078, 0.117, 0.9725], ["O", 0.3563, 0.3119, 0.8581], ["La", 0.8042, 0.2121, 0.785], ["O", 0.4829, 0.793, 0.5558], ["O", 0.3961, 0.0879, 0.9045], ["La", 0.2528, 0.3604, 0.5731], ["N", 0.1312, 0.1058, 0.9641], ["La", 0.9959, 0.9578, 0.9382], ["La", 0.472, 0.6164, 0.6025], ["La", 0.5475, 0.7255, 0.8473], ["O", 0.3036, 0.9851, 0.5516], ["O", 0.6645, 0.5665, 0.8332], ["La", 0.2846, 0.5359, 0.4803], ["La", 0.2543, 0.7806, 0.6669], ["La", 0.3057, 0.7239, 0.926], ["La", 0.029, 0.7255, 0.8579], ["O", 0.1207, 0.1514, 0.4444], ["O", 0.1505, 0.8433, 0.9031], ["O", 0.8117, 0.3889, 0.5325], ["O", 0.6767, 0.8124, 0.8972], ["La", 0.2895, 0.1165, 0.6863], ["La", 0.9723, 0.9288, 0.6587], ["La", 0.2408, 0.7333, 0.773], ["La", 0.0697, 0.3378, 0.7432], ["O", 0.3303, 0.8606, 0.734], ["O", 0.625, 0.875, 0.7214], ["La", 0.0176, 0.3005, 0.6393], ["O", 0.8985, 0.1242, 0.5299], ["O", 0.4169, 0.6512, 0.6688], ["La", 0.7572, 0.0318, 0.4918], ["La", 0.5317, 0.2688, 0.7347], ["O", 0.7704, 0.7248, 0.4786], ["La", 0.048, 0.0106, 0.7715], ["O", 0.6224, 0.4395, 0.627], ["O", 0.6089, 0.1736, 0.7938], ["O", 0.1589, 0.2027, 0.5379], ["O", 0.4265, 0.111, 0.4873], ["O", 0.6552, 0.6128, 0.5512], ["La", 0.7919, 0.8464, 0.7608], ["La", 0.2672, 0.9617, 0.8616], ["La", 0.9915, 0.6035, 0.6967], ["O", 0.7999, 0.9395, 0.9619], ["La", 0.5028, 0.2903, 0.624], ["O", 0.9507, 0.4882, 0.7522], ["O", 0.723, 0.3561, 0.7517], ["O", 0.8802, 0.7904, 0.8226], ["La", 0.5319, 0.2789, 0.5007], ["O", 0.4038, 0.6734, 0.8044], ["O", 0.384, 0.0675, 0.8155], ["N", 0.9, 0.0745, 0.8951], ["O", 0.6431, 0.1555, 0.4519], ["O", 0.6293, 0.8676, 0.8091], ["O", 0.8511, 0.0217, 0.7925], ["La", 0.3142, 0.479, 0.6872], ["La", 0.5221, 0.4879, 0.9376], ["La", 0.7472, 0.5267, 0.4922], ["O", 0.3632, 0.4483, 0.6228], ["O", 0.4342, 0.2932, 0.5583], ["O", 0.3635, 0.8781, 0.9738], ["O", 0.9583, 0.9049, 0.7253], ["N", 0.1683, 0.5994, 0.965], ["N", 0.5139, 0.5004, 0.728], ["La", 0.2685, 0.2367, 0.9183], ["O", 0.1871, 0.6493, 0.7144], ["La", 0.5231, 0.9604, 0.9283], ["O", 0.0827, 0.7927, 0.5543], ["La", 0.5544, 0.7322, 0.497], ["La", 0.7469, 0.1841, 0.9281], ["La", 0.7775, 0.5275, 0.7753], ["La", 0.5962, 0.6852, 0.6953], ["La", 0.7486, 0.745, 0.9525], ["O", 0.7323, 0.5334, 0.9467], ["O", 0.6431, 0.1514, 0.5371], ["O", 0.8956, 0.6443, 0.5641], ["La", 0.2779, 0.7905, 0.5419], ["La", 0.013, 0.4907, 0.9365], ["O", 0.356, 0.361, 0.451], ["O", 0.1843, 0.1407, 0.7411], ["O", 0.1213, 0.426, 0.6849], ["O", 0.0458, 0.4011, 0.5795], ["La", 0.7612, 0.4687, 0.8766], ["O", 0.105, 0.3444, 0.9108], ["O", 0.8925, 0.3348, 0.9669], ["N", 0.5943, 0.467, 0.7097], ["O", 0.4129, 0.5763, 0.893], ["La", 0.2379, 0.0731, 0.4922], ["O", 0.9819, 0.093, 0.6181]]}, "definitions": "The barrier for holes is the channel's valence edge less the insulator's, and that for electrons is the insulator's conduction edge less the channel's. By our own rule, the glass's valence edge passes over one filled level for every 20 anions, which in oxides usually puts it 0.2 to 0.7 eV under the highest, and with nitrogen can put it further. Its conduction edge passes over up to as many empty levels that are spread over fewer than ten atoms.", "run_times": ["r²SCAN and HSE06 on the channel's crystal in our DFT code (8 atoms): 28 s on 16 vCPUs (AMD EPYC).", "melt, quench and vibrations of the glass with PET-MAD, 6 runs (90 atoms): 1,530 to 3,086 s each on 4 vCPUs (AMD EPYC).", "r²SCAN relaxation of the glass in our DFT code, 6 runs (90 atoms): 169 to 448 s each on 16 vCPUs (AMD EPYC, Intel Xeon).", "levels of the glass in our DFT code, once with HSE06 and twice with dielectric-dependent PBE0, 6 runs (90 atoms): 265 to 980 s each on 16 vCPUs (AMD EPYC, Intel Xeon).", "melt and quench of the insulator on the channel with PET-MAD, 10 runs (226 atoms): 437 to 1,526 s each on 16 vCPUs (AMD EPYC, Intel Xeon).", "r²SCAN relaxation of the stack in our DFT code, 10 runs (226 atoms): 283 to 969 s each on 16 vCPUs (AMD EPYC, Intel Xeon)."]}